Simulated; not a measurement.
{"formula": "FeIr2Al8", "space_group": "Immm", "property": "orbital make-up of the electronic states", "method": {"name": "r²SCAN, with Löwdin's projections of the states", "program": "our DFT code", "known_error": "In our tests on 61 crystals, our DFT code and VASP agreed within 0.05 eV on a centre and 1 point on a share nine times in ten, but another choice of orbitals often changes a share by 10 to 60% of itself, and typically moves a centre by 0.1 eV, or by 0.3 for an early metal's d and 0.7 for a metal's p."}, "notes": ["Our DFT code projects the states on free atoms' orbitals, made orthogonal by Löwdin's method, and our own script averages over energy, so counts and shares are approximate.", "A shell's centre is the mean energy of the middle 80% of its filled states, over all its element's atoms, and its marks are the means around their 10% and 90% points. Its count includes its share of the bonds, so a formally empty shell has one too.", "Energies are from the Fermi level, and states are counted down to −12 eV, or −17 for Al 3p. A shell may have gaps between its marks, so its centre is a mean and needn't be a level. Weight in a distant band can pull a mark far out, and the centre too.", "Densities of states are of both spins, and are converged to about 5%, except beside narrow peaks and in dips. Those at the Fermi level are averaged over about 0.1 eV, so beside a steep edge they take in its tail.", "The rest of the states lies in shells that aren't named, such as most elements' outer s, or in no orbital, as between the atoms. Most metals' empty p shells aren't projected on, so their neighbours' counts and shares take in part of that weight.", "These states are calculated without spin–orbit coupling, which would split Ir 5d.", "The remaining notes are on the crystal's structure and ground state.", "r²SCAN puts the magnetic metals Cr, Fe and Co too low in energy beside many of their compounds, so one that has been made can seem unstable, most of all where that element is among its competing phases.", "r²SCAN can give a metal moments that are too large, or that the real one lacks, and can choose the wrong order."], "values": {"filled_shells": {"Fe 3d": {"electrons_per_atom": 7.0, "centre_eV": -2.22, "lower_mark_eV": -4.0, "upper_mark_eV": -0.8}, "Ir 5d": {"electrons_per_atom": 8.2, "centre_eV": -3.83, "lower_mark_eV": -6.0, "upper_mark_eV": -1.8}, "Al 3p": {"electrons_per_atom": 2.2, "centre_eV": -4.62, "lower_mark_eV": -8.9, "upper_mark_eV": -1.2}}, "states_at_the_fermi_level_per_eV_per_atom": 0.17, "mean_states_per_eV_per_atom_in_ranges_from_the_fermi_level": {"−1.5 to 0 eV": 0.37, "−0.3 to 0 eV": 0.23, "0 to 0.3 eV": 0.17, "0 to 1.5 eV": 0.3}, "shares_at_the_fermi_level_percent": {"Al 3p": 47, "Fe 3d": 21, "Ir 5d": 14, "the rest": 18}, "states_at_the_fermi_level_per_eV_per_atom_of_its_element": {"Fe 3d": 0.39, "Ir 5d": 0.14, "Al 3p": 0.11}}, "structure": {"cell": {"a": 4.044, "b": 7.409, "c": 10.76}, "sites": [["Fe", "2a", 0, 0, 0], ["Ir", "4i", 0, 0, 0.2976], ["Al", "4h", 0, 0.1813, 0.5], ["Al", "4j", 0.5, 0, 0.1357], ["Al", "8l", 0, 0.2804, 0.1584]], "relaxed_in": "r²SCAN", "starting_structure": "a calculated one from the Alexandria database"}, "ground_state": {"method": "r²SCAN", "program": "our DFT code", "energy_above_hull_meV_per_atom": 42, "magnetic_order": "antiferromagnetic"}, "notes_on_the_results": {"notes": ["Within 1.5 eV of the Fermi level the density of states, per eV and atom and averaged over about 0.1 eV, is highest (0.69) at the lower end of that range. Within 1.5 eV of the Fermi level it is lowest (0.16) at +0.10 eV."]}, "run_times": {"this_property": ["Our DFT code, r²SCAN single point with density of states (22 atoms, 180 k-points, 1,089-point k-mesh for the density of states, spin-polarised): 71 s on 16 vCPUs (AMD EPYC)."]}}